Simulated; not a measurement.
{"formula": "Sc8Te", "space_group": "I4/mmm", "property": "plasma frequency and Fermi velocity", "method": {"name": "r²SCAN", "program": "The DFT code and BoltzTraP2 26.3.1", "known_error": "In our tests on 28 metals, its plasma frequencies missed the measured ones by 13% in the median and were mostly too high, most of all in the magnets Fe and FeSn, at 1.7 and 2.6 times the measured."}, "notes": ["BoltzTraP2 interpolated the bands from 282 irreducible k-points. The sums over the Fermi surface are at 300 K, without spin–orbit coupling. The plasma frequency is Drude's, unscreened. All electrons are taken to have one mean free path λ, which isn't calculated. Correlations that make electrons heavier are left out.", "These are the figures of the magnetic order that is given, and can change much with that order."], "caution": "The crystal's structure or ground state is in some doubt; see the notes after the results.", "structure": {"cell": {"a": 10.008, "c": 4.321}, "sites": [["Sc", "8h", 0.3355, 0.3355, 0], ["Sc", "8i", 0.3375, 0, 0], ["Te", "2a", 0, 0, 0]], "relaxed_in": "r²SCAN", "starting_structure": "a calculated one from the Alexandria database"}, "values": {"plasma_frequency_eV": 1.71, "rms_fermi_velocity_1e5_m_per_s": 1.78, "resistivity_times_mean_free_path_1e-16_ohm_m2": 32.0, "lowest_plasma_frequency_eV": 1.68, "highest_plasma_frequency_eV": 1.78, "resistivity_times_mean_free_path_along_best_axis_1e-16_ohm_m2": 29.2, "resistivity_times_mean_free_path_along_worst_axis_1e-16_ohm_m2": 33.7, "spin_polarisation_of_current_percent": -26}, "ground_state": {"method": "r²SCAN", "program": "dft", "energy_above_hull_meV_per_atom": 135, "magnetic_order": "ferrimagnetic", "kind_of_order_is_decided_in_this_method": false}, "notes_on_the_results": {"notes": ["The plasma frequency is 1.68 eV in the ab plane and 1.78 along c, with a root mean square of 1.71.", "The resistivity times λ is 33.7 × 10⁻¹⁶ Ω m² in the ab plane and 29.2 along c, with a harmonic mean of 32.0.", "The mean plasma frequency is 1.04 eV for the majority spin and 1.36 eV for the minority spin, which add in squares. In these sums the two spins have 0.38 and 0.48 states per eV and atom, with root-mean-square velocities of 1.63 and 1.89 × 10⁵ m/s. With one relaxation time, the current's spin polarisation is 26%, in favour of the minority spin.", "The remaining notes are on the crystal's structure and ground state.", "Started from a learned potential's guess instead, DFT relaxes the crystal into another form, with space group I4/mmm and 24.36 Å³ per atom, which is 11 meV per atom lower.", "Another structure of this formula, one built by analogy with a form of Lu₈Te, in space group P-62m, lies 122 meV per atom below the crystal.", "The magnetic order is undecided, since the lowest states are too close to rank with confidence. DFT often gives a metal weak moments that the real one lacks, so this one's may not be real."]}, "run_times": {"this_property": ["r²SCAN single point with band energies, 5 runs (9 atoms, 648 k-points, spin-polarised): from 29 s (bands at 48 k-points) to 40 s (bands at 320 k-points) on 16 vCPUs (AMD EPYC), summing to 2.9 min.", "BoltzTraP2, band interpolation and Boltzmann transport, 3 runs (9 atoms, 19 bands): from 5 s (48 irreducible k-points) to 7 s (282 irreducible k-points) on 4 vCPUs (AMD EPYC), summing to 17 s.", "Together these used 48 vCPU-minutes."]}}